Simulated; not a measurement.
{"formula": "SrZnAsF", "space_group": "P4/nmm", "property": "self-trapping of a carrier as a small polaron", "of": {"carrier": "hole"}, "method": {"name": "r²SCAN supercell at one k-point, searched from several distortions in PBEsol, with the carrier's self-interaction avoided by taking its energy from an orbital of the distorted, neutral cell and its forces from a run with a twentieth of it", "program": "VASP 6.6.1, with our DFT code for the permittivities", "known_error": "In 34 cases in oxides and halides, of which only three were free holes, it agreed with measurement on whether a carrier traps itself."}, "notes": ["A starting distortion around a single atom was calculated for As and F, and for no other element. The valence-band top is mixed with Zn's 3d levels, which r²SCAN puts too high. That favours a free hole, so a hole that would trap itself may have been missed."], "structure": {"origin_choice": 2, "cell": {"a": 4.099, "c": 9.124}, "sites": [["Sr", "2c", 0.25, 0.25, 0.3468], ["Zn", "2a", 0.75, 0.25, 0], ["As", "2c", 0.25, 0.25, 0.8318], ["F", "2b", 0.75, 0.25, 0.5]], "relaxed_in": "r²SCAN", "starting_structure": "a calculated one from the Materials Project"}, "values": {"trapping_energy_eV": 0.0}, "ground_state": {"method": "r²SCAN", "program": "our DFT code", "energy_above_hull_meV_per_atom": 0, "magnetic_order": "none"}, "notes_on_the_results": {"notes": ["The supercell has 64 atoms, and its images lie 11.6 Å apart. In that cell, at one mean-value k-point, away from Γ, VASP relaxed three starting distortions with PBEsol, in which none bound the hole, and then the likeliest of them with r²SCAN. In r²SCAN, at that k-point, the undistorted cell's highest filled orbital is 76% on As, 17% on Zn and 6% on Sr, counting only what lies within spheres about the atoms.", "No self-trapped hole was found. From the likeliest starting structure it spread too far to count as localised in both functionals, even when the forces that it exerts on the atoms were artificially increased. So the trapping energy is given as 0. A large polaron, wider than the cell, isn't ruled out.", "The remaining notes are on the crystal's structure and ground state.", "At its size, the gap in r²SCAN is typically 20 to 40% too narrow, by our tests, and can be under half the real one."]}, "run_times": {"this_property": ["Our DFT code, r²SCAN single point (8 atoms, 64 k-points): 6 s on 4 vCPUs (AMD EPYC).", "Our DFT code, r²SCAN DFPT Γ-point phonons, permittivity and Born charges with their ground state (8 atoms, 144 k-points, 1,152-point k-mesh for the density and further k-points of its own for the field's response): 74 s on 16 vCPUs (AMD EPYC)."]}}